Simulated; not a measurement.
{"formula": "NdBO3", "space_group": "Pnma", "property": "electronic permittivity and Born charges", "method": {"name": "HSE06 perturbation theory, with the ions held, on the structure from r²SCAN", "program": "our DFT code", "known_error": "In our tests of HSE06 on 19 crystals without moments, the electronic permittivity was typically 2% from the measured one, and at worst 35% too low, but no tested crystal had 4f in the core."}, "notes": ["The indices and the reflectance, at normal incidence, hold well below the gap and above the vibrations, and the polarisability is by Clausius and Mossotti's relation. A single permittivity is a mean over directions, and the single index and the reflectance follow from the mean electronic permittivity. The principal indices are listed lowest first, and the birefringence is their spread.", "Tensors have x along a and y in the plane of a and b, and a Born tensor is that of the atom at its site's listed position, with a row for each direction of the field. An element's sites are numbered in the structure's order.", "The structure's stability wasn't tested in HSE06.", "The remaining notes are on the crystal's structure and ground state.", "Nd is calculated as trivalent, with its 4f electrons held in the core, so their moment and levels are left out. Its PAW file is pslibrary's, regenerated with an added f projector that was set by agreement with VASP.", "The gap in r²SCAN is usually too narrow, but the 4f levels that are left out, above all Pr's and Tb's, can really lie inside a wide gap, and make the real one narrower still."], "values": {"electronic_permittivity": 3.4, "refractive_index": 1.84, "principal_refractive_indices": [1.785, 1.869, 1.877], "birefringence": 0.093, "reflectance_below_the_gap": 0.088, "electronic_polarisability_Å3_per_formula_unit": 6.23, "electronic_permittivity_tensor": [[3.19, 0, 0], [0, 3.52, 0], [0, 0, 3.49]], "born_charges_e": [{"site": "Nd", "mean": 4.03, "tensor": [[3.97, 0, 0.14], [0, 4.07, 0], [-0.12, 0, 4.06]]}, {"site": "B", "mean": 1.99, "tensor": [[0.75, 0, 0.03], [0, 2.6, 0], [-0.03, 0, 2.61]]}, {"site": "O1", "mean": -1.97, "tensor": [[-1.6, 0, -0.3], [0, -1.88, 0], [-0.36, 0, -2.42]]}, {"site": "O2", "mean": -2.03, "tensor": [[-1.56, -0.21, 0.12], [-0.3, -2.4, 0.15], [0.2, 0.19, -2.12]]}]}, "measured": ["Measured: refractive index 1.903 (at 589 nm, greatest principal value)."], "structure": {"cell": {"a": 5.744, "b": 5.048, "c": 8.1}, "sites": [["Nd", "4c", 0.2422, 0.25, 0.0848], ["B", "4c", 0.0832, 0.25, 0.7377], ["O", "4c", 0.099, 0.25, 0.5696], ["O", "8d", 0.0876, 0.0157, 0.8235]], "relaxed_in": "r²SCAN", "starting_structure": "a measured one from the Crystallography Open Database"}, "ground_state": {"method": "r²SCAN", "program": "our DFT code", "energy_above_hull_meV_per_atom": 0, "magnetic_order_without_4f_moments": "none"}, "run_times": {"this_property": ["Our DFT code, HSE06 single point (20 atoms, 12 k-points): 32 s on 16 vCPUs (Intel Xeon).", "Our DFT code, HSE06 DFPT permittivity and Born charges with their ground state (20 atoms, 12 k-points): 2.4 min on 16 vCPUs (Intel Xeon).", "Together these used 47 vCPU-minutes."]}}